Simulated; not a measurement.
{"series": "Guests making the same hops into vacancies of amorphous Ru₈₀P₂₀, in which only the guest changes", "guest": "Re", "host": "amorphous Ru₈₀P₂₀", "what": "One Re atom on a site of Ru, hopping into a vacancy of that site's element beside it. A real glass needn't diffuse by vacancies, which can close up, above all when it's warm.", "method": "Plane-wave PAW DFT in our DFT code, in neutral cells at the host's own lattice, with a Gaussian smearing of 0.1 eV and no vibrational terms. r²SCAN relaxed the atoms to about 0.025 eV/Å, and ran climbing-image elastic bands to 0.06, at the one k-point (¼, ¼, ¼) and without the program's default test that a top has only one unstable direction. Its energies are single points with a search for lower electronic states, on a shifted 2×2×2 mesh, with a smooth cutoff centred on 510 eV, and are extrapolated to no smearing. PBEsol and RPBE have the same structures, scaled to the host's volume in that functional, with no relaxation or search of their own, so a very low barrier can come out negative. They start from r²SCAN's state, or for a foreign guest from V to Ni afresh, with a moment on it.", "search": "The learned potential PET-MAD-S 1.6 tried 96 random vacancies, each with up to three of its nearest like atoms. 89 stayed open at both ends of a hop with a barrier, and each took its easiest such hop. r²SCAN ran 12 of them for the host's own atom, and these are among those that it confirmed. So they aren't a fair sample of all its sites, and probably favour that atom over a guest. A guest starts from that atom's band. The potential also relaxed three bowed paths for it, and r²SCAN ran the lowest that went another way, if that was about as low. Other neighbours' hops, and the vacancy's way back round the guest, weren't tried.", "definitions": "The substitution energy is that of exchanging a host atom for the guest, with both elements as reservoirs. It and the binding count from any lower state to which the host relaxed once its atom was put back (host_settled_by_eV). A vacancy's formation energy is against its own element too. The binding is positive where the guest makes the vacancy cheaper to form. The barrier is the path's top over its start. The activation over the host's own atom is the guest's barrier, less that atom's on the same hop and less the binding. An element's reference is its crystal, relaxed in each functional: hexagonal close-packed Re; hexagonal close-packed Ru. A rate is (kT/h) exp(−barrier/kT), with that prefactor assumed, for a guest that is already at the start. It ignores the hop back, and so is no rate of diffusion. Neighbours lie within 0.45 Å of the sum of the two covalent radii. Charges and volumes are Bader's, and are null where the program warned of unstable basins at or beside the guest, and for Be, whose charges proved erratic. Moments are Hirshfeld's, and in a host that is otherwise no magnet a small one on the cell alone may be an artefact. atoms_near lists those within 3.6 Å of the guest, by their x, y and z from it in Å. band is at the one k-point, and gives each image's distance of the guest from its start in Å, and its energy in eV. Of the other bands, an unfinished one was usually stopped as too high, so its top is no saddle, and one to no well ends under 0.05 eV below its top. band's_warnings are the program's own codes. estimated_change_at_a_relaxed_volume_eV comes from the pressures and the bulk modulus, and isn't included in any value.", "lab_check": "This missed its check. In 16 cases in Pd–Cu–Si and Fe–Ni–B glasses, changes between guests in the main method's mean activation over the host's own atom were set against those in measured activation energies of diffusion (as tabulated by Faupel et al., Rev. Mod. Phys., 2003). They were off by a mean of 0.92 eV, or 105% of their measured size, and 20 of the 45 over 0.3 eV had the right sign. No barrier, binding, substitution energy or vacancy's energy was checked by itself.", "known_errors": "Sites differ, and one guest's barriers in one host scatter by a median 60% of their mean. A missed path leaves a barrier too high. Twice as many bowed paths from another seed moved 48 barriers by a mean of 0.000 eV (0.0% of their mean size). Going from the one k-point to the mesh moved 1309 barriers of voids and vacancies by a mean of 0.05 eV (5% of their mean size), and a 3×3×3 mesh then moved 16 voids' barriers by a mean of 0.02 eV (1% of their mean size). VASP's r²SCAN, on the same structures, differed from 23 barriers by a mean of 0.005 eV (0.5% of their mean size). The test of a top's order left 13 voids' barriers unchanged, 12 of them in metallic glasses. Three more, in trial cells of nitrides, gave no comparison, as the repeat found a lower start. No larger cell was tried.", "the_host": {"cells": "3 periodic cells with no surface, chosen from four or five for a low energy and no strong Bragg peak, though so small a cell can be partly ordered or demixed. Learned potentials quenched them from the melt (NEP89, under 1 GPa, at about 2 and 40 K/ps). The learned PET-MAD-S 1.6 annealed each briefly and kept whichever of 500 or more local disturbances, swaps of unlike atoms among them, lowered it, and r²SCAN relaxed it to about zero stress. Such a glass can still settle further, and a deposited film can be more porous, less pure or crystalline.", "atoms_in_a_cell": {"P": 20, "Ru": 80}, "in_r²SCAN_without_spin": {"density_g_cm3": 10.66, "one_cell's_rough_bulk_modulus_GPa": 290, "states_at_the_Fermi_level_per_eV_and_atom": 0.82, "mean_Bader_charges_e": {"P": -0.18, "Ru": 0.04}}}, "over_the_hops": {"on_Ru_sites": {"substitution_energy_eV": {"count": 4, "mean": {"r²SCAN": -0.13, "PBEsol": -0.15, "RPBE": -0.11}, "r²SCAN's_range": [-0.34, 0.08], "r²SCAN's_standard_error": 0.1, "methods'_agreement_beyond_0.05_eV": {"on_each_member's_sign": {"agree": 3, "disagree": 0, "too_close_to_tell": 1}, "on_each_pair's_order": {"agree": 5, "disagree": 0, "too_close_to_tell": 1}}}, "binding_to_the_vacancy_eV": {"count": 4, "mean": {"r²SCAN": -0.05, "PBEsol": -0.04, "RPBE": -0.06}, "r²SCAN's_range": [-0.23, 0.12], "r²SCAN's_standard_error": 0.07, "methods'_agreement_beyond_0.05_eV": {"on_each_member's_sign": {"agree": 3, "disagree": 0, "too_close_to_tell": 1}, "on_each_pair's_order": {"agree": 5, "disagree": 0, "too_close_to_tell": 1}}}, "barrier_eV": {"count": 4, "mean": {"PBEsol": 1.1, "RPBE": 1.07}, "r²SCAN's_range": [0.49], "r²SCAN's_standard_error": 0.35, "methods'_agreement_beyond_0.05_eV": {"on_each_member's_sign": {"agree": 4, "disagree": 0}, "on_each_pair's_order": {"agree": 6, "disagree": 0}}}, "activation_over_the_host's_own_atom_eV": {"count": 4, "mean": {"r²SCAN": 0.23, "PBEsol": 0.18, "RPBE": 0.21}, "r²SCAN's_range": [0.0], "r²SCAN's_standard_error": 0.12, "methods'_agreement_beyond_0.05_eV": {"on_each_member's_sign": {"agree": 2, "disagree": 0, "too_close_to_tell": 2}, "on_each_pair's_order": {"agree": 5, "disagree": 0, "too_close_to_tell": 1}}}}}, "hops": [{"hop": 1, "cell": 1, "between_sites_of": "Ru", "end_over_start_eV": {"r²SCAN": 0.1, "PBEsol": 0.07, "RPBE": 0.06}, "substitution_energy_eV": {"r²SCAN": -0.27, "PBEsol": -0.3, "RPBE": -0.24}, "binding_to_the_vacancy_eV": {"r²SCAN": -0.09, "PBEsol": -0.1, "RPBE": -0.09}, "activation_over_the_host's_own_atom_eV": {"PBEsol": 0.44, "RPBE": 0.47}, "barrier_of_the_host's_own_atom_eV": {"PBEsol": 1.78, "RPBE": 1.57}, "vacancy's_formation_energy_with_no_guest_eV": {"r²SCAN": 1.56, "PBEsol": 1.79, "RPBE": 1.5}, "log10_of_the_hop's_rate_per_s": {"100 °C": {"r²SCAN": -15.7, "PBEsol": -15.7, "RPBE": -13.4, "spread": 2.3}, "400 °C": {"r²SCAN": -2.7, "PBEsol": -2.7, "RPBE": -1.4, "spread": 1.3}}, "in_r²SCAN": {"with_no_vacancy": {"distance_from_the_site_Å": 0.2, "neighbours": {"P": {"count": 1, "shortest_Å": 2.49, "mean_Å": 2.49}, "Ru": {"count": 11, "shortest_Å": 2.6, "mean_Å": 2.75}}, "charge_e": 0.42, "volume_Å³": 14.4, "moment_μB": 0.0}, "at_the_start": {"neighbours": {"P": {"count": 1, "shortest_Å": 2.49, "mean_Å": 2.49}, "Ru": {"count": 10, "shortest_Å": 2.55, "mean_Å": 2.74}}, "charge_e": 0.41, "volume_Å³": 15.3, "moment_μB": 0.0}, "at_the_top": {"neighbours": {"P": {"count": 2, "shortest_Å": 2.4, "mean_Å": 2.59}, "Ru": {"count": 8, "shortest_Å": 2.48, "mean_Å": 2.79}}, "charge_e": 0.45, "volume_Å³": 15.8, "moment_μB": 0.0}, "moving_most_across_the_top": "the guest", "at_the_end": {"neighbours": {"P": {"count": 2, "shortest_Å": 2.43, "mean_Å": 2.5}, "Ru": {"count": 10, "shortest_Å": 2.56, "mean_Å": 2.76}}, "charge_e": 0.38, "volume_Å³": 15.3, "moment_μB": 0.0}, "jump_Å": 2.42, "neighbours_left_behind": 6, "other_atoms_that_moved_over_1_Å": [], "band": [[0.0, 0.0], [0.3, 0.14], [0.7, 0.81], [1.4, 2.11], [2.0, 1.13], [2.4, 0.29], [2.5, 0.32], [2.4, 0.27], [2.4, 0.16]], "moved_with_spin": false, "rise_in_the_cell's_pressure_from_start_to_top_GPa": 0.52, "estimated_change_at_a_relaxed_volume_eV": {"barrier": 0.01}}}, {"hop": 2, "cell": 1, "between_sites_of": "Ru", "barrier_eV": {"r²SCAN": 0.9, "PBEsol": 0.74, "RPBE": 0.77}, "end_over_start_eV": {"r²SCAN": 0.14, "PBEsol": 0.11, "RPBE": 0.09}, "substitution_energy_eV": {"r²SCAN": -0.34, "PBEsol": -0.35, "RPBE": -0.3}, "binding_to_the_vacancy_eV": {"r²SCAN": -0.01, "PBEsol": -0.01, "RPBE": -0.04}, "activation_over_the_host's_own_atom_eV": {"r²SCAN": 0.34, "PBEsol": 0.26, "RPBE": 0.32}, "barrier_of_the_host's_own_atom_eV": {"r²SCAN": 0.57, "PBEsol": 0.5, "RPBE": 0.5}, "vacancy's_formation_energy_with_no_guest_eV": {"r²SCAN": 1.53, "PBEsol": 1.74, "RPBE": 1.46}, "log10_of_the_hop's_rate_per_s": {"100 °C": {"r²SCAN": 0.8, "PBEsol": 2.9, "RPBE": 2.5, "spread": 2.1}, "400 °C": {"r²SCAN": 6.4, "PBEsol": 7.6, "RPBE": 7.4, "spread": 1.2}}, "in_r²SCAN": {"with_no_vacancy": {"distance_from_the_site_Å": 0.0, "neighbours": {"Ru": {"count": 11, "shortest_Å": 2.53, "mean_Å": 2.71}}, "charge_e": 0.39, "volume_Å³": 14.6, "moment_μB": 0.0}, "at_the_start": {"neighbours": {"Ru": {"count": 10, "shortest_Å": 2.53, "mean_Å": 2.73}}, "charge_e": 0.4, "volume_Å³": 16.7, "moment_μB": 0.0, "cell's_moment_μB": 0.7, "atoms_near": "Ru -1.80 1.75 -0.33; Ru -0.91 -0.21 2.41; Ru -0.47 -2.45 -0.78; Ru -1.64 -0.21 -2.03; Ru 0.24 1.58 -2.10; Ru 0.83 -1.96 1.63; Ru 1.71 0.45 2.14; Ru -0.26 2.27 1.66; Ru -2.83 -0.53 0.44; Ru 1.85 2.53 -0.23; P 1.62 -0.18 -2.80"}, "at_the_top": {"neighbours": {"P": {"count": 1, "shortest_Å": 2.57, "mean_Å": 2.57}, "Ru": {"count": 9, "shortest_Å": 2.53, "mean_Å": 2.85}}, "charge_e": 0.43, "volume_Å³": 17.3, "moment_μB": 0.0, "atoms_near": "Ru -0.56 -1.58 1.88; P 0.19 0.11 -2.56; Ru 0.35 0.79 2.51; Ru 0.44 2.64 0.23; Ru -1.17 1.78 -1.66; Ru 0.47 -1.98 -1.84; Ru -1.80 -2.24 -0.38; Ru 2.25 -0.77 1.73; Ru 1.65 1.84 -2.03; P 0.27 -3.23 0.23; Ru -2.98 -0.06 -1.47; Ru -2.94 1.74 0.34; Ru 2.47 -2.48 -0.25; Ru 3.52 0.19 -0.33"}, "moving_most_across_the_top": "the guest", "at_the_end": {"neighbours": {"P": {"count": 1, "shortest_Å": 2.54, "mean_Å": 2.54}, "Ru": {"count": 11, "shortest_Å": 2.58, "mean_Å": 2.84}}, "charge_e": 0.42, "volume_Å³": 16.4, "moment_μB": 0.0}, "jump_Å": 2.44, "neighbours_left_behind": 6, "other_atoms_that_moved_over_1_Å": [], "band": [[0.0, 0.0], [0.2, 0.16], [0.6], [1.1, 0.77], [1.5, 0.81], [2.1, 0.36], [2.4, 0.08]], "moved_with_spin": false, "rise_in_the_cell's_pressure_from_start_to_top_GPa": -0.95, "estimated_change_at_a_relaxed_volume_eV": {"barrier": -0.03}}}, {"hop": 3, "cell": 2, "between_sites_of": "Ru", "barrier_eV": {"r²SCAN": 0.49, "RPBE": 0.49}, "end_over_start_eV": {"r²SCAN": -0.24, "PBEsol": -0.2, "RPBE": -0.21}, "substitution_energy_eV": {"r²SCAN": 0.02, "PBEsol": -0.04, "RPBE": 0.03}, "binding_to_the_vacancy_eV": {"r²SCAN": -0.23, "PBEsol": -0.24, "RPBE": -0.21}, "activation_over_the_host's_own_atom_eV": {"r²SCAN": 0.05, "PBEsol": 0.12, "RPBE": 0.08}, "barrier_of_the_host's_own_atom_eV": {"r²SCAN": 0.67, "PBEsol": 0.65, "RPBE": 0.62}, "vacancy's_formation_energy_with_no_guest_eV": {"PBEsol": 1.36, "RPBE": 1.12}, "log10_of_the_hop's_rate_per_s": {"100 °C": {"r²SCAN": 6.3, "PBEsol": 5.7, "RPBE": 6.2, "spread": 0.6}, "400 °C": {"r²SCAN": 9.5, "PBEsol": 9.2, "RPBE": 9.4, "spread": 0.3}}, "in_r²SCAN": {"with_no_vacancy": {"distance_from_the_site_Å": 0.1, "neighbours": {"P": {"count": 2, "shortest_Å": 2.38, "mean_Å": 2.65}, "Ru": {"count": 12, "shortest_Å": 2.6, "mean_Å": 2.87}}, "charge_e": 0.42, "volume_Å³": 14.9, "moment_μB": 0.0}, "at_the_start": {"neighbours": {"P": {"count": 2, "shortest_Å": 2.37, "mean_Å": 2.64}, "Ru": {"count": 9, "shortest_Å": 2.56, "mean_Å": 2.8}}, "charge_e": 0.4, "volume_Å³": 16.1, "moment_μB": 0.0, "atoms_near": "P 0.82 2.21 0.23; Ru 2.52 0.08 0.46; Ru -0.06 -2.41 -0.95; Ru -1.62 -1.57 1.31; Ru -1.00 -0.37 -2.40; Ru -2.30 1.18 -0.68; Ru 1.14 -2.02 1.50; P -2.55 -1.19 -0.77; Ru -0.39 2.08 -2.13; Ru 0.92 1.53 2.53; Ru -1.21 2.74 1.21; Ru -0.65 -0.50 3.41; Ru -2.94 0.80 1.82; Ru 2.23 2.37 -1.45"}, "at_the_top": {"neighbours": {"P": {"count": 2, "shortest_Å": 2.4, "mean_Å": 2.48}, "Ru": {"count": 8, "shortest_Å": 2.45, "mean_Å": 2.71}}, "charge_e": 0.43, "volume_Å³": 15.4, "moment_μB": 0.0, "atoms_near": "P -0.60 1.95 1.26; Ru 1.62 0.41 1.80; Ru -1.44 -2.09 0.33; P -0.12 -1.58 -2.01; Ru -2.11 -0.21 -1.44; Ru 0.43 0.84 -2.41; Ru 2.56 0.49 -0.68; Ru 1.14 2.58 -0.10; Ru -1.39 2.25 -1.12; Ru 0.19 -1.87 2.52; P 0.85 -3.23 0.69; Ru -3.19 1.32 0.50"}, "moving_most_across_the_top": "the guest", "at_the_end": {"neighbours": {"P": {"count": 2, "shortest_Å": 2.33, "mean_Å": 2.39}, "Ru": {"count": 8, "shortest_Å": 2.47, "mean_Å": 2.74}}, "charge_e": 0.36, "volume_Å³": 15.3, "moment_μB": 0.0}, "jump_Å": 2.3, "neighbours_left_behind": 7, "other_atoms_that_moved_over_1_Å": [], "band": [[0.0, 0.0], [0.5, 0.09], [1.1, 0.33], [1.6], [1.7, 0.45], [1.9, 0.17], [2.2, -0.12], [2.3, -0.2]], "moved_with_spin": false, "rise_in_the_cell's_pressure_from_start_to_top_GPa": 0.25, "estimated_change_at_a_relaxed_volume_eV": {"barrier": 0.01}}}, {"hop": 4, "cell": 3, "between_sites_of": "Ru", "barrier_eV": {"r²SCAN": 1.12, "PBEsol": 1.01, "RPBE": 1.06}, "end_over_start_eV": {"r²SCAN": -0.94, "PBEsol": -1.12, "RPBE": -0.94}, "substitution_energy_eV": {"r²SCAN": 0.08, "PBEsol": 0.09, "RPBE": 0.09}, "binding_to_the_vacancy_eV": {"r²SCAN": 0.12, "PBEsol": 0.17, "RPBE": 0.11}, "activation_over_the_host's_own_atom_eV": {"r²SCAN": 0.0, "PBEsol": -0.08, "RPBE": -0.01}, "barrier_of_the_host's_own_atom_eV": {"r²SCAN": 1.0, "PBEsol": 0.92}, "vacancy's_formation_energy_with_no_guest_eV": {"r²SCAN": 1.51, "PBEsol": 1.84, "RPBE": 1.46}, "log10_of_the_hop's_rate_per_s": {"100 °C": {"r²SCAN": -2.3, "PBEsol": -0.7, "RPBE": -1.4, "spread": 1.6}, "400 °C": {"r²SCAN": 4.7, "PBEsol": 5.6, "RPBE": 5.2, "spread": 0.9}}, "in_r²SCAN": {"with_no_vacancy": {"distance_from_the_site_Å": 0.1, "neighbours": {"P": {"count": 1, "shortest_Å": 2.42, "mean_Å": 2.42}, "Ru": {"count": 12, "shortest_Å": 2.52, "mean_Å": 2.85}}, "charge_e": 0.42, "volume_Å³": 14.4, "moment_μB": 0.0}, "at_the_start": {"neighbours": {"P": {"count": 2, "shortest_Å": 2.36, "mean_Å": 2.6}, "Ru": {"count": 10, "shortest_Å": 2.49, "mean_Å": 2.81}}, "charge_e": 0.45, "volume_Å³": 15.5, "moment_μB": 0.0, "atoms_near": "P 1.48 -1.09 1.49; Ru -1.09 2.20 -0.42; Ru -0.88 -0.64 2.31; Ru -0.78 -0.95 -2.25; Ru 1.12 -2.23 -0.90; Ru 1.69 2.11 -0.20; P -2.43 0.40 -1.40; Ru 0.42 1.38 -2.51; Ru -2.79 0.36 0.79; Ru 2.60 0.08 -1.45; Ru 1.61 1.23 2.38; Ru -1.24 2.00 2.18; Ru 0.23 -3.03 1.70"}, "at_the_top": {"neighbours": {"P": {"count": 2, "shortest_Å": 2.38, "mean_Å": 2.47}, "Ru": {"count": 7, "shortest_Å": 2.47, "mean_Å": 2.71}}, "charge_e": 0.49, "volume_Å³": 15.8, "moment_μB": 0.0}, "moving_most_across_the_top": "the guest", "at_the_end": {"neighbours": {"P": {"count": 1, "shortest_Å": 2.88, "mean_Å": 2.88}, "Ru": {"count": 10, "shortest_Å": 2.5, "mean_Å": 2.7}}, "charge_e": 0.5, "volume_Å³": 14.5, "moment_μB": 0.0}, "jump_Å": 2.28, "neighbours_left_behind": 7, "other_atoms_that_moved_over_1_Å": [], "band": [[0.0, 0.0], [0.0, 0.09], [0.1, 0.06], [0.4, 0.42], [1.0], [1.6, 0.35], [2.2, -0.69], [2.2, -0.95], [2.2, -1.0], [2.3, -1.01], [2.3, -1.06]], "moved_with_spin": false, "rise_in_the_cell's_pressure_from_start_to_top_GPa": -0.4, "estimated_change_at_a_relaxed_volume_eV": {"barrier": -0.01}}}], "run_times": ["r²SCAN relaxations and elastic bands in our DFT code, for a hop into a vacancy, 4 runs (99 atoms): 25 to 40 s each on one H200.", "searches for lower electronic states, and single points in r²SCAN, PBEsol and RPBE, in our DFT code, 6 runs (99 to 100 atoms): 35 to 132 s each on one H200.", "a search for paths on the learned potential PET-MAD-S 1.6, 4 runs (99 atoms): 388 to 492 s each on 4 vCPUs (Intel Xeon).", "r²SCAN relaxations and elastic bands in our DFT code, for a hop into a vacancy, 4 runs (99 atoms): 26 to 43 s each on one H100.", "searches for lower electronic states, and single points in r²SCAN, PBEsol and RPBE, in our DFT code, 9 runs (99 to 100 atoms): 33 to 111 s each on one H100.", "r²SCAN relaxations in our DFT code, of a guest on the host's site, 4 runs (100 atoms): 112 to 204 s each on 8 vCPUs (AMD EPYC 9755).", "r²SCAN relaxation of an element's crystal in our DFT code, 2 runs (2 atoms): 12 to 13 s each on 8 vCPUs (AMD EPYC).", "PBEsol relaxation of an element's crystal in our DFT code, 2 runs (2 atoms): 9 s each on 8 vCPUs (AMD EPYC).", "RPBE relaxation of an element's crystal in our DFT code, 2 runs (2 atoms): 8 to 10 s each on 8 vCPUs (AMD EPYC)."]}